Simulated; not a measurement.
{"formula": "Ba2Mg3Zn", "space_group": "R-3m", "property": "plasma frequency and Fermi velocity", "method": {"name": "r²SCAN", "program": "The DFT code and BoltzTraP2 26.3.1", "known_error": "In our tests on 28 metals, its plasma frequencies missed the measured ones by 13% in the median and were mostly too high, most of all in the magnets Fe and FeSn, at 1.7 and 2.6 times the measured."}, "notes": ["BoltzTraP2 interpolated the bands from 344 irreducible k-points. The sums over the Fermi surface are at 300 K, without spin–orbit coupling. The plasma frequency is Drude's, unscreened. All electrons are taken to have one mean free path λ, which isn't calculated. Correlations that make electrons heavier are left out.", "These are the figures of the magnetic order that is given, and can change much with that order."], "caution": "The crystal's structure or ground state is in some doubt; see the notes after the results.", "values": {"plasma_frequency_eV": 3.42, "rms_fermi_velocity_1e5_m_per_s": 3.57, "resistivity_times_mean_free_path_1e-16_ohm_m2": 17.0, "lowest_plasma_frequency_eV": 3.33, "highest_plasma_frequency_eV": 3.58, "resistivity_times_mean_free_path_along_best_axis_1e-16_ohm_m2": 15.0, "resistivity_times_mean_free_path_along_worst_axis_1e-16_ohm_m2": 18.2, "spin_polarisation_of_current_percent": 7}, "structure": {"cell": {"a": 6.417, "c": 15.988}, "sites": [["Ba", "6c", 0, 0, 0.3726], ["Mg", "9d", 0.5, 0, 0.5], ["Zn", "3a", 0, 0, 0]], "relaxed_in": "r²SCAN", "starting_structure": "a calculated one from the Alexandria database"}, "ground_state": {"method": "r²SCAN", "program": "dft", "energy_above_hull_meV_per_atom": 59, "magnetic_order": "ferromagnetic", "kind_of_order_is_decided_in_this_method": false}, "notes_on_the_results": {"notes": ["The plasma frequency is 3.33 eV in the ab plane and 3.58 along c, with a root mean square of 3.42.", "The resistivity times λ is 18.2 × 10⁻¹⁶ Ω m² in the ab plane and 15.0 along c, with a harmonic mean of 17.0.", "The mean plasma frequency is 2.50 eV for the majority spin and 2.33 eV for the minority spin, which add in squares. In these sums the two spins have 0.53 and 0.59 states per eV and atom, with root-mean-square velocities of 3.80 and 3.35 × 10⁵ m/s. With one relaxation time, the current's spin polarisation is 7%, in favour of the majority spin.", "The remaining notes are on the crystal's structure and ground state.", "The magnetic order is undecided, since the lowest states are too close to rank with confidence. DFT often gives a metal weak moments that the real one lacks, so this one's may not be real."]}, "run_times": {"this_property": ["r²SCAN single point with band energies, 5 runs (6 atoms, 8×8×8 k-mesh, spin-polarised): from 11 s (bands at 49 k-points) to 34 s (bands at 320 k-points) on 16 vCPUs (AMD EPYC), summing to 1.8 min.", "BoltzTraP2, band interpolation and Boltzmann transport, 3 runs (6 atoms, 12 bands): from 8 s (116 irreducible k-points) to 11 s (49 irreducible k-points) on 4 vCPUs (AMD EPYC), summing to 29 s.", "Together these used 31 vCPU-minutes."]}}